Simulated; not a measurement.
{"formula": "Pt3Ga", "space_group": "I4/mcm", "property": "optical response and colour of a metal", "method": {"name": "r²SCAN", "program": "dft", "known_error": "In our tests on 21 metals, its reflectance near 633 nm missed the measured one by 4 percentage points in the median, but by 19 to 28 in copper, TiN and AuAl₂, and in an earlier test by 38 in VN."}, "notes": ["The spectrum is that of independent particles, without local fields or spin–orbit coupling. The free electrons' damping isn't calculated, but taken as 0.1 eV. The transitions between bands are smeared by 0.1 eV, and their lifetimes, which would smooth peaks and dips, are left out.", "A reflectance is a flat surface's at normal incidence, and the colour is that of its mirror reflection in daylight. They and ε are means over polarisations. The film is free-standing and has that mean ε, and the sunlight is AM1.5G. The sphere is far smaller than the wavelength, and a value for a range is a mean over photon energy.", "The lowest plasmon is taken as the first energy at which ε₁ rises through zero with an ε₂ under 2, or under 5 if that zero is sharp. The strongest peak of energy loss can lie far higher. Over 8 eV ε₁ often grazes zero, so the plasmon can be many eV wide, and another zero could have counted. Its energy hasn't been tested against measurement.", "The remaining notes are on the crystal's structure and ground state.", "A measured crystal that otherwise matches it is reported with a distortion to a lower symmetry, which the calculated one lacks."], "values": {"unscreened_plasma_energy_of_free_electrons_eV": 4.05, "least_unscreened_plasma_energy_over_polarisations_eV": 3.76, "polarisation_of_plasmon_and_onset": "across c", "lowest_plasmon_eV": 22.31, "interband_onset_eV": null, "reflectance_percent": {"450 nm": 62, "550 nm": 60, "633 nm": 59, "650 nm": 58}, "permittivity_at_633_nm": {"ε1": 11, "ε2": 35}, "interband_ε2": {"0.5 eV": 37, "0.75 eV": 77, "1 eV": 32, "1.25 eV": 23, "1.5 eV": 25, "2 eV": 36, "3 eV": 15, "5 eV": 7.5}, "colour_CIELAB": {"L*": 82, "a*": -1, "b*": -1, "C*": 1}, "sunlight_absorbed_by_an_opaque_piece_percent": 40, "daylight_through_a_10_nm_film_percent": 12, "width_of_hyperbolic_range_eV": 0.0, "absorption_of_a_small_sphere_in_water_um2_per_um3": {"400 to 700 nm": 11, "700 to 1350 nm": 4.4}, "mean_interband_ε2_from_800_to_2500_nm": 41}, "structure": {"cell": {"a": 5.494, "c": 7.938}, "sites": [["Pt", "4a", 0, 0, 0.25], ["Pt", "8h", 0.206, 0.706, 0], ["Ga", "4b", 0, 0.5, 0.25]], "relaxed_in": "r²SCAN", "starting_structure": "a calculated one from the Materials Project"}, "ground_state": {"method": "r²SCAN", "program": "dft", "energy_above_hull_meV_per_atom": 0, "magnetic_order": "none"}, "notes_on_the_results": {"notes": ["The DFT code found the electrons' ground state again for the spectrum, with its own PAW datasets, at the structure that an earlier build had relaxed. The spectrum's ε₁ includes, at each photon energy, the part from the empty bands above those that are summed, and from the atoms' cores where their datasets allow that.", "The free electrons' plasma energy is 4.05 eV (4.2 across c and 3.8 along c). The plasmon is given for light polarised across c, where the crystal conducts best. That polarisation's ε₁ first rises through zero at 0.50 eV, but with an ε₂ of 49 that is too damped to count as a plasmon. The lowest zero that is sharp, or has little loss, is the plasmon at 22.31 eV.", "Up to 8 eV, the mean ε₂ of the transitions between bands has local peaks of 81 at 0.7 eV and 37 at 2.0 eV. For light polarised across c, the ε₂ of the transitions between bands is already over 1 at 0.3 eV, the lowest energy that is looked at, so no onset is given. A clear window, in which it stays under 1 just above the plasmon, is looked for only where the plasmon lies under 5 eV.", "At 633 nm, depending on the polarisation, it reflects 58% across c and 61% along c, a contrast of 3 points.", "The absorption of a small sphere of it in water has no strong, clear peak between 0.5 and 5 eV, but rises to 66 μm² per μm³ by 5 eV. The sphere's plasmon needs ε₁ near −3.5 and a small ε₂.", "From 5.46 eV to 5.81 eV, ε₁ is negative for one polarisation and positive for another, and that is the widest of several such stretches. But to count as hyperbolic it has to be larger in size than ε₂ in both, and no such range is 0.05 eV wide. Within that stretch it comes nearest at 5.55 eV, where ε is −0.40 + 6.7i across c and 0.38 + 6.8i along c.", "ε₁ only grazes zero at the plasmon of 22.31 eV, so a small change in ε₁ would remove that crossing. From 22.09 eV, where it turns negative, up to the plasmon, it stays within 0.02 of zero."]}, "run_times": {"this_property": ["r²SCAN single point with independent-particle optics (8 atoms, 8×8×8 k-mesh, 68 empty bands, k·p interpolation between the k-points): 19 s on 16 vCPUs (Intel Xeon)."]}}